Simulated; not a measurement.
{"formula": "Sc2Zn16Si", "space_group": "R3m", "property": "orbital make-up of the electronic states", "method": {"name": "r²SCAN, with Löwdin's projections of the states", "program": "our DFT code", "known_error": "In our tests on 61 crystals, our DFT code and VASP agreed within 0.05 eV on a centre and 1 point on a share nine times in ten, but another choice of orbitals often changes a share by 10 to 60% of itself, and typically moves a centre by 0.1 eV, or by 0.3 for an early metal's d and 0.7 for a metal's p."}, "notes": ["Our DFT code projects the states on free atoms' orbitals, made orthogonal by Löwdin's method, and our own script averages over energy, so counts and shares are approximate.", "A shell's centre is the mean energy of the middle 80% of its filled states, over all its element's atoms, and its marks are the means around their 10% and 90% points. Its count includes its share of the bonds, so a formally empty shell has one too.", "In our tests against measurement (in arXiv:1505.05245 and arXiv:2007.11150), r²SCAN put the d states of Zn and Cd 1.6 to 3.2 eV too high.", "Energies are from the Fermi level, and states are counted down to −17 eV. A shell may have gaps between its marks, so its centre is a mean and needn't be a level. Weight in a distant band can pull a mark far out, and the centre too.", "Densities of states are of both spins, and are converged to about 5%, except beside narrow peaks and in dips. Those at the Fermi level are averaged over about 0.1 eV, so beside a steep edge they take in its tail.", "The d shell of Sc is wide enough to take in part of the neighbours' states, so its weight in the filled states and at the Fermi level can be too high."], "caution": "Some of these results are doubtful; see the notes after them.", "structure": {"cell": {"a": 8.801, "c": 12.718}, "sites": [["Sc", "3a", 0, 0, 0], ["Sc", "3a", 0, 0, 0.3416], ["Zn", "3a", 0, 0, 0.5808], ["Zn", "9b", 0.1624, 0.8376, 0.1627], ["Zn", "9b", 0.1637, 0.8363, 0.5053], ["Zn", "9b", 0.1729, 0.8271, 0.8482], ["Zn", "18c", 0.0197, 0.3526, 0.3386], ["Si", "3a", 0, 0, 0.7765]], "relaxed_in": "r²SCAN", "starting_structure": "a calculated one from the Alexandria database"}, "values": {"filled_shells": {"Sc 3d": {"electrons_per_atom": 2.4, "centre_eV": -1.89, "lower_mark_eV": -6.0, "upper_mark_eV": -0.4}, "Zn 3d": {"electrons_per_atom": 10.0, "centre_eV": -8.09, "lower_mark_eV": -8.8, "upper_mark_eV": -7.5}, "Si 3p": {"electrons_per_atom": 3.9, "centre_eV": -3.91, "lower_mark_eV": -8.5, "upper_mark_eV": -1.3}}, "states_at_the_fermi_level_per_eV_per_atom": 0.24, "mean_states_per_eV_per_atom_in_ranges_from_the_fermi_level": {"−1.5 to 0 eV": 0.27, "−0.3 to 0 eV": 0.21, "0 to 0.3 eV": 0.25, "0 to 1.5 eV": 0.36}, "shares_at_the_fermi_level_percent": {"Sc 3d": 33, "Si 3p": 4, "Zn 3d": 2, "the rest": 62}, "states_at_the_fermi_level_per_eV_per_atom_of_its_element": {"Sc 3d": 0.76, "Zn 3d": 0.006, "Si 3p": 0.16}}, "ground_state": {"method": "r²SCAN", "program": "our DFT code", "energy_above_hull_meV_per_atom": 35, "magnetic_order": "none"}, "notes_on_the_results": {"notes": ["Within 1.5 eV of the Fermi level the density of states, per eV and atom and averaged over about 0.1 eV, is highest (0.73) at the upper end of that range. Within 1.5 eV of the Fermi level it is lowest (0.18) at −0.30 eV.", "The rest of the states lies in shells that aren't named, such as most elements' outer s, or in no orbital, as between the atoms. At the Fermi level it is so large that the named shells are a poor description. Most metals' empty p shells aren't projected on, so their neighbours' counts and shares take in part of that weight."]}, "run_times": {"this_property": ["Our DFT code, r²SCAN single point with density of states (19 atoms, 6×6×6 k-mesh, 10×10×10 k-mesh for the density of states): 44 s on 16 vCPUs (AMD EPYC)."]}}